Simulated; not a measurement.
{"material": "amorphous SiO₂/largely crystalline HfO₂ with an oxide layer of 50% Ce and 50% Ga", "family": "dipole layers between amorphous silica and largely crystalline hafnia", "design": {"dopant": "Ce", "codopant": "Ga", "share": 50}, "added_cations_1e14_per_cm2": {"Ce": 3.63, "Ga": 3.63}, "method": "Learned potentials made this structure. NEP89 quenched the two films, and PET-MAD relaxed them, and then, with every mass set to 25 u, melted the middle of the stack at 5000 K, held it at 3200 K for 4.5 ps, cooled it to 1400 K in 9 ps and then to 100 K, and relaxed it. r²SCAN at 500 eV (PAW, Γ point, dipole correction) then relaxed it for up to 12 steps, towards 0.12 eV/Å. Atoms tagged 0 stayed where the potentials put them, and those tagged 2 moved as one body. The undoped stacks' and crystalline oxides' values were calculated beforehand in the DFT code, with the same PAW files. A threshold shift is the vacuum step of a blank, which is the same stack with a layer of HfO₂, less this stack's.", "check_against_measurements": "This method missed its check: for six elements, differences between mean shifts were 0.32 V off, where 0.25 was allowed and predicting no change gives 0.44. That supports a large change's direction, and not its size. The other quantities are unchecked. No measured shift was compared for Ce. No measured shift was compared for Ga.", "limits": "There is no silicon channel, gate metal or fixed charge, and the layer was put at the interface by hand. The potentials have no explicit long-range electrostatics. PET-MAD's energies favour large dipoles more than r²SCAN's do, so it probably exaggerates differences between layers. The slab's free faces can set its gap. The melt's height is fixed by an assumed volume for each oxide, which the added thickness mostly repeats.", "note": "This is one small glass. Its step scatters from glass to glass by 0.6 to 1.2 V, depending on the layer, so only the mean of many is a prediction. A state's shares are as the DFT code divides it among the atoms, and another division would give other shares.", "zero_of_the_shifts": "The blank only adds HfO₂ to HfO₂, which should shift nothing, yet its vacuum step lies 0.26 ± 0.05 V from that of the stack with no layer, for an unknown cause. So the zero of these shifts is unsure by about that much, and those from the blank were mostly more negative than the measured ones. This layer's mean shift is negative from the blank and positive from the stack with no layer, so the calculation doesn't show which way it moves a threshold.", "threshold_shift_of_all_cells_V": {"mean": -0.253, "standard_error": 0.059, "cells": 126, "mean_from_the_stack_with_no_layer": 0.024}, "r2SCAN": {"vacuum_step_hafnia_less_silica_eV": -1.498, "slab_gap_eV": 1.627, "highest_filled_state_shares": {"O": 0.95, "Si": 0.0, "Hf": 0.05, "Ce": 0.01, "Ga": 0.0}, "lowest_empty_state_shares": {"O": 0.03, "Si": 0.0, "Hf": 0.0, "Ce": 0.96, "Ga": 0.0}, "threshold_shift_V": -0.119, "largest_force_left_eV_per_angstrom": 0.227, "dopants": {"Ce": {"effective_coordination_number": 5.25, "oxygen_bond_angstrom": 2.215, "share_of_its_oxygens_on_Si": 0.21, "share_of_its_oxygens_on_Hf": 0.68}, "Ga": {"effective_coordination_number": 3.39, "oxygen_bond_angstrom": 1.811, "share_of_its_oxygens_on_Si": 0.86, "share_of_its_oxygens_on_Hf": 0.21}}, "Si_O_Si_bridges": 41, "oxygens_on_one_Si": 14, "O_O_bonds": 0}, "structure_from_the_learned_potentials": {"cell_angstrom": [10.5, 10.5, 29.0], "elements": "O O O O Si O Si O O O O O Si O O Si Si Si O Si Si O O O Si O Si O O Si O O O Si O O O O O Si Si O O Si O O O O O Si Si O O O O O O Si Si O Si O O O Si Si O O Si O O Si O O Hf Hf O O O O O O O O O Hf Hf O Hf O Hf Hf Hf Hf O O Hf O Hf O O O O O O O O Hf Hf O Hf Hf Hf O O O Hf O O O O O O Hf O Hf O O O O O O Hf Hf O O O Hf O O O O Hf Hf Ce Ga O O Ce Ce O O O O O Ga O O Ga Ga Ce O O O O O", "tags": "1011000011011110101110010000111011011111000100010111010000001110010100101121121211222112121112222122121112122222112222212112111112122121111222121111111111111111111111", "positions_angstrom": [[4.202, 8.868, 9.492], [8.443, 6.073, 7.786], [6.64, 5.892, 12.337], [5.101, 9.978, 11.826], [9.724, 2.888, 8.267], [2.887, 0.908, 7.971], [4.263, 3.494, 6.939], [10.034, 6.24, 5.776], [0.765, 8.94, 10.172], [1.439, 1.322, 12.662], [4.219, 4.968, 6.272], [8.733, 6.191, 10.554], [3.436, 1.837, 9.198], [5.121, 6.588, 10.388], [1.015, 7.017, 12.26], [7.697, 0.242, 5.797], [2.419, 2.415, 12.003], [8.454, 5.959, 6.152], [6.785, 1.89, 10.985], [9.418, 5.287, 14.652], [5.166, 5.607, 11.709], [3.634, 6.554, 8.134], [2.22, 6.694, 5.97], [0.502, 5.385, 14.898], [1.938, 1.7, 6.885], [7.77, 4.581, 5.562], [6.352, 8.117, 6.056], [4.83, 7.526, 5.912], [7.521, 4.136, 9.493], [5.139, 10.017, 10.164], [5.051, 4.103, 11.234], [3.028, 2.708, 6.183], [8.917, 8.843, 8.962], [8.671, 5.275, 9.202], [8.655, 2.882, 7.079], [8.647, 3.474, 11.75], [5.01, 8.16, 13.381], [3.914, 5.923, 12.746], [9.062, 2.022, 9.499], [7.945, 2.822, 10.406], [7.491, 9.409, 8.44], [9.236, 10.458, 5.353], [0.541, 7.594, 7.87], [1.666, 8.078, 11.225], [6.641, 9.567, 5.324], [3.904, 3.24, 8.531], [10.012, 4.357, 8.902], [6.666, 9.775, 9.769], [6.643, 8.289, 7.639], [3.944, 7.26, 9.536], [8.301, 2.79, 13.178], [2.658, 9.074, 12.054], [7.672, 0.173, 7.431], [7.924, 8.171, 12.071], [0.144, 10.117, 7.638], [0.609, 8.67, 5.469], [5.844, 3.1, 6.768], [0.024, 8.908, 8.718], [0.727, 7.261, 6.27], [7.322, 1.73, 5.244], [8.098, 6.559, 12.037], [2.413, 2.141, 10.385], [2.566, 7.012, 10.366], [1.306, 0.767, 5.713], [0.179, 10.134, 6.008], [3.97, 9.359, 12.952], [0.671, 2.4, 7.686], [6.713, 2.852, 13.597], [3.73, 6.478, 6.536], [7.495, 7.1, 5.51], [4.666, 0.972, 9.749], [7.357, 3.101, 6.151], [7.562, 5.443, 19.802], [0.152, 4.167, 17.733], [7.42, 7.144, 23.328], [1.106, 3.661, 19.57], [1.878, 2.729, 15.339], [8.568, 1.895, 23.755], [5.992, 8.5, 15.996], [8.894, 3.646, 21.942], [10.175, 0.064, 18.141], [10.207, 2.139, 19.788], [3.317, 5.391, 23.753], [0.92, 3.642, 21.75], [0.881, 8.894, 23.708], [2.457, 0.848, 15.498], [9.032, 5.55, 18.298], [8.569, 8.893, 23.756], [6.58, 3.65, 19.684], [6.168, 3.647, 21.743], [8.81, 1.645, 18.203], [3.932, 5.283, 18.384], [1.184, 7.283, 19.693], [7.42, 3.644, 23.329], [3.323, 8.898, 23.752], [6.127, 8.896, 23.697], [4.759, 8.897, 22.222], [5.367, 3.764, 18.024], [10.011, 8.895, 22.233], [3.322, 1.895, 23.751], [6.835, 10.341, 14.087], [3.639, 3.644, 21.934], [0.686, 0.064, 15.068], [2.326, 5.623, 19.557], [5.162, 0.06, 18.066], [3.644, 7.145, 21.942], [2.255, 0.525, 17.469], [4.759, 1.896, 22.222], [7.423, 0.143, 23.329], [0.878, 1.896, 23.71], [10.011, 1.896, 22.234], [2.173, 3.643, 23.332], [1.215, 0.111, 19.451], [3.64, 10.079, 14.344], [8.892, 7.148, 21.937], [6.123, 5.395, 23.7], [2.173, 7.144, 23.333], [6.17, 7.143, 21.741], [0.922, 7.147, 21.748], [5.055, 5.35, 20.114], [3.643, 0.147, 21.935], [2.236, 1.838, 19.826], [7.705, 10.344, 17.953], [2.177, 0.144, 23.334], [8.062, 3.68, 18.117], [9.0, 8.825, 18.549], [5.102, 1.91, 20.111], [5.049, 6.865, 17.95], [2.23, 8.904, 19.397], [0.875, 5.399, 23.701], [5.734, 5.262, 15.335], [8.565, 5.397, 23.752], [4.756, 5.394, 22.224], [6.316, 7.177, 19.582], [6.127, 1.897, 23.696], [5.116, 8.829, 20.144], [10.263, 5.322, 20.054], [6.342, 10.444, 19.675], [10.279, 8.921, 20.144], [8.896, 0.144, 21.943], [0.921, 0.144, 21.753], [6.17, 0.144, 21.743], [1.552, 4.382, 16.271], [10.007, 5.398, 22.228], [4.716, 7.062, 15.555], [6.645, 9.043, 12.911], [1.808, 3.901, 12.239], [8.632, 5.47, 16.08], [3.89, 1.798, 18.266], [6.911, 3.745, 15.974], [10.384, 7.223, 18.146], [3.031, 5.752, 16.509], [8.976, 3.708, 14.36], [7.801, 1.85, 16.358], [7.619, 8.84, 20.003], [2.178, 5.612, 12.294], [2.607, 3.65, 18.021], [7.529, 1.75, 19.704], [0.052, 0.903, 13.668], [5.518, 2.604, 12.137], [6.163, 0.145, 15.999], [8.913, 1.311, 13.247], [4.465, 1.638, 16.076], [8.975, 6.129, 13.345], [7.817, 7.225, 18.076], [3.873, 2.053, 12.645]]}, "structure_after_r2SCAN": {"cell_angstrom": [10.5, 10.5, 29.0], "elements": "O O O O Si O Si O O O O O Si O O Si Si Si O Si Si O O O Si O Si O O Si O O O Si O O O O O Si Si O O Si O O O O O Si Si O O O O O O Si Si O Si O O O Si Si O O Si O O Si O O Hf Hf O O O O O O O O O Hf Hf O Hf O Hf Hf Hf Hf O O Hf O Hf O O O O O O O O Hf Hf O Hf Hf Hf O O O Hf O O O O O O Hf O Hf O O O O O O Hf Hf O O O Hf O O O O Hf Hf Ce Ga O O Ce Ce O O O O O Ga O O Ga Ga Ce O O O O O", "tags": "1011000011011110101110010000111011011111000100010111010000001110010100101121121211222112121112222122121112122222112222212112111112122121111222121111111111111111111111", "positions_angstrom": [[4.223, 8.869, 9.407], [8.443, 6.073, 7.786], [6.643, 5.994, 12.352], [4.952, 10.155, 11.655], [9.724, 2.888, 8.267], [2.887, 0.908, 7.971], [4.263, 3.494, 6.939], [10.034, 6.24, 5.776], [0.724, 8.956, 10.184], [1.778, 1.315, 12.895], [4.219, 4.968, 6.272], [8.69, 6.213, 10.493], [3.549, 1.802, 9.162], [5.037, 6.595, 10.455], [0.988, 7.002, 12.226], [7.697, 0.242, 5.797], [2.662, 2.43, 12.08], [8.454, 5.959, 6.152], [6.821, 1.923, 11.012], [9.811, 5.298, 14.368], [5.121, 5.672, 11.809], [3.634, 6.554, 8.134], [2.22, 6.694, 5.97], [0.953, 5.428, 14.415], [1.938, 1.7, 6.885], [7.77, 4.581, 5.562], [6.352, 8.117, 6.056], [4.83, 7.526, 5.912], [7.511, 4.122, 9.454], [5.153, 10.036, 10.033], [5.085, 4.135, 11.415], [3.028, 2.708, 6.183], [8.916, 8.831, 8.936], [8.663, 5.265, 9.177], [8.655, 2.882, 7.079], [8.772, 3.496, 11.628], [5.15, 8.196, 13.041], [3.877, 5.978, 12.887], [9.059, 1.993, 9.466], [7.963, 2.821, 10.358], [7.491, 9.409, 8.44], [9.236, 10.458, 5.353], [0.541, 7.594, 7.87], [1.635, 8.034, 11.186], [6.641, 9.567, 5.324], [3.904, 3.24, 8.531], [10.012, 4.357, 8.902], [6.709, 9.702, 9.821], [6.643, 8.289, 7.639], [3.914, 7.27, 9.528], [8.59, 2.806, 13.069], [2.624, 9.028, 12.026], [7.672, 0.173, 7.431], [8.069, 8.207, 12.085], [0.144, 10.117, 7.638], [0.609, 8.67, 5.469], [5.844, 3.1, 6.768], [0.024, 8.908, 8.718], [0.727, 7.261, 6.27], [7.322, 1.73, 5.244], [8.116, 6.591, 11.978], [2.706, 1.947, 10.515], [2.51, 7.055, 10.266], [1.306, 0.767, 5.713], [0.179, 10.134, 6.008], [4.01, 9.35, 12.763], [0.671, 2.4, 7.686], [7.039, 2.962, 13.599], [3.73, 6.478, 6.536], [7.495, 7.1, 5.51], [4.896, 0.971, 9.417], [7.357, 3.101, 6.151], [7.995, 5.57, 19.513], [0.571, 4.268, 17.47], [7.881, 7.278, 23.004], [1.565, 3.774, 19.288], [2.297, 2.922, 15.134], [9.029, 2.028, 23.432], [6.512, 8.575, 15.432], [9.355, 3.779, 21.619], [10.588, 0.204, 17.862], [10.646, 2.275, 19.492], [3.778, 5.524, 23.43], [1.381, 3.775, 21.426], [1.342, 9.027, 23.385], [2.783, 0.988, 15.137], [9.48, 5.678, 18.053], [9.03, 9.026, 23.432], [7.011, 3.76, 19.376], [6.63, 3.78, 21.42], [9.237, 1.768, 17.896], [4.377, 5.433, 18.076], [1.634, 7.429, 19.369], [7.881, 3.778, 23.006], [3.784, 9.031, 23.429], [6.588, 9.029, 23.374], [5.22, 9.03, 21.899], [5.802, 3.891, 17.701], [10.472, 9.028, 21.91], [3.784, 2.028, 23.428], [6.798, 10.646, 13.639], [4.1, 3.778, 21.611], [0.916, 0.167, 15.109], [2.777, 5.769, 19.254], [5.598, 0.17, 17.73], [4.105, 7.278, 21.619], [2.65, 0.676, 17.158], [5.22, 2.03, 21.899], [7.884, 0.276, 23.006], [1.34, 2.029, 23.387], [10.472, 2.029, 21.911], [2.634, 3.776, 23.009], [1.65, 0.246, 19.125], [3.778, 9.914, 14.251], [9.353, 7.281, 21.614], [6.584, 5.529, 23.376], [2.634, 7.278, 23.01], [6.631, 7.276, 21.418], [1.383, 7.281, 21.425], [5.495, 5.477, 19.783], [4.104, 0.281, 21.612], [2.681, 1.979, 19.51], [8.137, 10.456, 17.626], [2.639, 0.277, 23.011], [8.502, 3.81, 17.845], [9.443, 8.95, 18.222], [5.545, 2.046, 19.772], [5.468, 7.039, 17.631], [2.673, 9.046, 19.052], [1.336, 5.532, 23.378], [6.061, 5.405, 15.205], [9.026, 5.531, 23.429], [5.218, 5.527, 21.901], [6.766, 7.313, 19.265], [6.588, 2.031, 23.373], [5.564, 8.959, 19.816], [10.716, 5.468, 19.752], [6.78, 10.569, 19.346], [10.726, 9.037, 19.818], [9.357, 0.278, 21.62], [1.382, 0.277, 21.43], [6.632, 0.277, 21.419], [1.958, 4.535, 16.051], [10.468, 5.531, 21.905], [5.043, 7.243, 15.278], [6.728, 9.171, 12.689], [1.966, 3.872, 12.155], [9.175, 5.545, 15.838], [4.3, 1.914, 17.917], [7.309, 3.934, 15.779], [10.835, 7.339, 17.82], [3.378, 5.962, 16.244], [9.433, 3.692, 14.171], [8.15, 1.978, 16.096], [8.071, 8.969, 19.676], [2.056, 5.585, 12.682], [3.052, 3.813, 17.719], [7.974, 1.863, 19.395], [0.233, 0.873, 13.673], [5.695, 2.655, 12.269], [6.572, 0.27, 15.692], [9.159, 1.301, 13.066], [4.831, 1.656, 15.741], [9.097, 6.073, 13.175], [8.255, 7.338, 17.765], [4.067, 2.116, 12.862]]}, "run_times": ["melt and quench of 2 cells with the learned potential PET-MAD, 64 runs (166 atoms): 2,570 to 5,156 s each on 4 vCPUs (AMD EPYC, Intel Xeon).", "r²SCAN relaxation, 128 runs (166 atoms): 388 to 4,850 s each on 16 vCPUs (AMD EPYC, Intel Xeon).", "HSE06 single point, 4 runs (166 atoms): 879 to 1,239 s each on 16 vCPUs (AMD EPYC, Intel Xeon)."]}